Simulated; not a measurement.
{"formula": "Ag2ZnScF7", "space_group": "Imm2", "property": "spin–orbit splittings at the band edges", "method": {"name": "r²SCAN with spin–orbit coupling", "program": "dft", "known_error": "In our tests on 11 semiconductors with no atom heavier than tellurium, r²SCAN's split-off energies were typically 5% under the measured ones (in Carrier and Wei, arXiv:cond-mat/0403409), while its gaps are usually too narrow, and its spin splittings have had only one test against measurement (Sakano et al., arXiv:1205.3005)."}, "notes": ["The bands, and so the gap, were made self-consistent with spin–orbit coupling, with no atom moved.", "Coordinates of k are in the reciprocal axes of the conventional cell.", "The remaining notes are on the crystal's structure and ground state.", "r²SCAN puts Cu's and Ag's filled d levels too high, so such a compound's gap is typically 1 to 2 eV too narrow, and can close."], "values": {"r²SCAN_gap_without_the_coupling_eV": 2.38, "r²SCAN_gap_with_the_coupling_eV": 2.32, "valence_top_at": "zone-boundary point k = (0.5, 0, 0.5)", "conduction_bottom_at": "Γ", "valence_spin_splitting_meV": 0, "valence_spin_splitting_coefficient_α_eV_Å": "under 0.05", "conduction_spin_splitting_meV": 0, "conduction_spin_splitting_coefficient_α_eV_Å": "under 0.05"}, "structure": {"cell": {"a": 7.445, "b": 10.61, "c": 7.785}, "sites": [["Ag", "4c", 0.2431, 0, 0], ["Ag", "4d", 0, 0.2635, 0.2146], ["Zn", "4c", 0.2477, 0, 0.4661], ["Sc", "4d", 0, 0.2485, 0.7186], ["F", "2a", 0, 0, 0.3762], ["F", "2b", 0, 0.5, 0.0489], ["F", "4d", 0, 0.1552, 0.948], ["F", "4d", 0, 0.3474, 0.4932], ["F", "8e", 0.1979, 0.133, 0.6458], ["F", "8e", 0.1999, 0.3663, 0.7857]], "relaxed_in": "r²SCAN", "starting_structure": "a calculated one from the Materials Cloud three-dimensional crystals database, as copied in the data set Massive Atomic Diversity"}, "ground_state": {"method": "r²SCAN", "program": "dft", "energy_above_hull_meV_per_atom": 12, "magnetic_order": "none"}, "notes_on_the_results": {"notes": ["Without the coupling, neither edge is a threefold level that lies clear of the other bands, so no split-off energy is given.", "Spins at the valence edge: the band's two branches lie within 1 meV of each other. Near the zone-boundary point k = (0.5, 0, 0.5) they have no splitting that is linear in k, or one with a coefficient under 0.05 eV Å.", "Spins at the conduction edge: the band's two branches lie within 1 meV of each other. Near Γ they have no splitting that is linear in k, or one with a coefficient under 0.05 eV Å."]}, "run_times": {"this_property": ["r²SCAN+SOC single point with band energies (22 atoms, 3×3×3 k-mesh, with a search for the band edges over many further k-points): 67 s on 16 vCPUs (AMD EPYC)."]}}